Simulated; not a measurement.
{"formula": "Ba2Pd6CuP", "space_group": "R-3m", "property": "plasma frequency and Fermi velocity", "method": {"name": "r²SCAN", "program": "The DFT code and BoltzTraP2 26.3.1", "known_error": "In our tests on 28 metals, its plasma frequencies missed the measured ones by 13% in the median and were mostly too high, most of all in the magnets Fe and FeSn, at 1.7 and 2.6 times the measured."}, "notes": ["BoltzTraP2 interpolated the bands from 781 irreducible k-points. The sums over the Fermi surface are at 300 K, without spin–orbit coupling. The plasma frequency is Drude's, unscreened. All electrons are taken to have one mean free path λ, which isn't calculated. Correlations that make electrons heavier are left out."], "caution": "Some of these results are doubtful; see the notes after them.", "values": {"plasma_frequency_eV": 1.49, "rms_fermi_velocity_1e5_m_per_s": 3.4, "resistivity_times_mean_free_path_1e-16_ohm_m2": 83.3, "lowest_plasma_frequency_eV": 1.13, "highest_plasma_frequency_eV": 1.64, "resistivity_times_mean_free_path_along_best_axis_1e-16_ohm_m2": 72.5, "resistivity_times_mean_free_path_along_worst_axis_1e-16_ohm_m2": 118}, "structure": {"cell": {"a": 6.835, "c": 15.269}, "sites": [["Ba", "6c", 0, 0, 0.2082], ["Pd", "18h", 0.1351, 0.8649, 0.6136], ["Cu", "3a", 0, 0, 0], ["P", "3b", 0, 0, 0.5]], "relaxed_in": "r²SCAN", "starting_structure": "a calculated one from the Alexandria database"}, "ground_state": {"method": "r²SCAN", "program": "dft", "energy_above_hull_meV_per_atom": 89, "magnetic_order": "none"}, "notes_on_the_results": {"notes": ["The plasma frequency is 1.64 eV in the ab plane and 1.13 along c, with a root mean square of 1.49. On their own k-mesh, these sums have 0.15 states per eV and atom at the Fermi level.", "The resistivity times λ is 72.5 × 10⁻¹⁶ Ω m² in the ab plane and 118 along c, with a harmonic mean of 83.3.", "In this method it has few carriers, whose number rests on a slight overlap of the bands, so these figures are only rough."]}, "run_times": {"this_property": ["r²SCAN single point with band energies (10 atoms, 6×6×6 k-mesh, bands at 44 k-points): 15 s on 4 vCPUs (Intel Xeon).", "r²SCAN single point with band energies, 6 runs (10 atoms, 6×6×6 k-mesh): from 15 s (bands at 116 k-points) to 29 s (bands at 288 k-points) on 16 vCPUs (Intel Xeon), summing to 2.2 min.", "BoltzTraP2, band interpolation and Boltzmann transport, 4 runs (10 atoms, 4 bands): from 2 s (44 irreducible k-points) to 4 s (781 irreducible k-points) on 4 vCPUs (AMD EPYC), summing to 10 s.", "Together these used 36 vCPU-minutes."]}}